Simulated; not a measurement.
{"formula": "La4Pt3Te", "space_group": "P6_3/mmc", "property": "relaxed structure and formation energy", "method": {"name": "r²SCAN", "program": "our DFT code", "known_error": "On alloys and other crystals with few anions or none in our tests, it missed measured formation enthalpies by 0.05 eV per atom and volumes by 1.5% on average. Its competing phases and elements may have used any of our builds. Put on one zero, their energies agreed within 0.13 meV per atom in nine of ten, but about one magnetic run in fifty ended in another state."}, "notes": ["A learned potential took the relaxation's first steps, and DFT finished it. No distortion of lower symmetry was looked for, except any that an order of spins or orbitals brings, so the crystal may be unstable against one.", "The values with spin–orbit coupling rest on a further run, with no atom moved. All the others leave it out. In our tests on six compounds, our DFT code and VASP differed by 0.01 eV per atom on average in the coupling's effect on the formation energy.", "The hull is built from a list of measured and predicted phases of these elements, in the same method. Most of those were relaxed by a learned potential and then loosely by DFT, which in a few left the potential's cell as it was.", "In our tests the cohesive energies of 22 transition metals missed by 0.4 eV per atom on average, and a compound carries its elements' errors in proportion.", "The states at the Fermi level are averaged over about 0.1 eV.", "A label such as La1 counts that element's sites, in the structure's order.", "The formation energy is relative to double hcp La, fcc Pt and trigonal Te.", "Our list of phases has no other structure of this formula, so none was compared."], "values": {"formation_energy_eV_per_atom": -1.396, "energy_above_hull_meV_per_atom": 21, "cohesive_energy_eV_per_atom": 5.78, "band_gap_eV": 0.0, "states_at_fermi_level_per_eV_per_atom": 0.19, "unenhanced_sommerfeld_coefficient_mJ_per_K2_per_mol_of_atoms": 0.44, "density_g_per_cm3": 9.0, "volume_Å3_per_atom": 29.25, "magnetic_order": "none", "formation_energy_with_spin_orbit_eV_per_atom": -1.356, "band_gap_with_spin_orbit_eV": 0.0, "states_at_fermi_level_with_spin_orbit_per_eV_per_atom": 0.18, "dimensions_of_bonding": 3, "is_polar": false, "nearest_neighbours_Å": {"La–Pt": 2.96, "La–Te": 3.35}, "neighbours": {"La1": "3 Pt at 2.96 Å and 3 Te at 3.35 Å", "La2": "6 Pt (3 at 3.00 and 3 at 3.05 Å) [octahedron]", "Pt1": "6 La at 3.00 Å [octahedron]", "Pt2": "6 La (3 at 2.96 and 3 at 3.05 Å) [octahedron]", "Te": "6 La at 3.35 Å [TeLa₆ trigonal prism]"}, "lowest_mixture_of_other_formulas": [{"formula": "LaPt", "space_group": "Cmcm", "share_of_atoms": 0.7, "formation_energy_eV_per_atom": -1.273, "structure_is_from": "the Materials Project"}, {"formula": "La6PtTe5", "space_group": "C2/m", "share_of_atoms": 0.3, "formation_energy_eV_per_atom": -1.752, "structure_is_from": "Alexandria"}], "energy_above_that_mixture_meV_per_atom": 21}, "structure": {"cell": {"a": 4.308, "c": 29.12}, "sites": [["La", "4e", 0, 0, 0.1729], ["La", "4f", "1/3", "2/3", 0.0574], ["Pt", "2a", 0, 0, 0], ["Pt", "4f", "1/3", "2/3", 0.6181], ["Te", "2c", "1/3", "2/3", 0.25]], "relaxed_in": "r²SCAN", "before_relaxation": {"source": "a calculated one from the Alexandria database", "space_group": "P6_3/mmc", "cell": {"a": 4.312, "c": 29.136}, "sites": [["La", "4e", 0, 0, 0.1732], ["La", "4f", "1/3", "2/3", 0.0577], ["Pt", "2a", 0, 0, 0], ["Pt", "4f", "1/3", "2/3", 0.6183], ["Te", "2c", "1/3", "2/3", 0.25]]}}, "notes_on_the_results": {"notes": ["Through its 3 Te, La1 shares a face with 1 La, and corners with 12 La (La–Te–La 80 to 136°). That count leaves out Pt.", "The relaxed crystal is itself among the listed phases, one from Alexandria.", "No lower state came from starting with parallel spins.", "It has no gap, as the valence and conduction bands overlap, by at least 0.33 eV.", "With spin–orbit coupling it has no gap, as the valence and conduction bands overlap by at least 0.16 eV. Without it there is none, as they overlap by at least 0.33 eV. The two overlaps come from different k-points, so a change in them needn't all be the coupling's."]}, "run_times": {"relaxation_and_ground_state": ["The learned potential PET-MAD, first guess at the structure, which DFT may not use (16 atoms): 13 s on 4 vCPUs (Intel Xeon).", "Our DFT code, r²SCAN single point, 2 runs (16 atoms): 39 s (27 k-points, spin-polarised) and 43 s (128 k-points, light settings) on 4 vCPUs (Intel Xeon).", "Our DFT code, r²SCAN single point, 3 runs (16 atoms): from 12 s (288 k-points) to 15 s (128 k-points, spin-polarised, light settings) on 16 vCPUs (AMD EPYC), summing to 41 s.", "Our DFT code, r²SCAN relaxation (16 atoms, 162 k-points, 5 steps): 21 s on 16 vCPUs (AMD EPYC).", "Our DFT code, r²SCAN single point with band energies, 4 runs (16 atoms, 162 k-points): from 11 s (bands at 14 k-points) to 51 s (bands at 185 k-points) on 16 vCPUs (AMD EPYC), summing to 1.7 min.", "Our DFT code, r²SCAN single point with density of states (16 atoms, 49 k-points, 392-point k-mesh for the density of states): 19 s on 16 vCPUs (AMD EPYC).", "Our DFT code, r²SCAN+SOC single point with density of states (16 atoms, 49 k-points, 392-point k-mesh for the density of states): 36 s on 16 vCPUs (AMD EPYC).", "Our DFT code, r²SCAN+SOC single point with band energies (16 atoms, 49 k-points, bands at 12 k-points): 24 s on 16 vCPUs (AMD EPYC).", "Together these used 71 vCPU-minutes."]}}